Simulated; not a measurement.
{"formula": "Sc2Si", "space_group": "P-62m", "property": "Bader charges", "method": {"name": "r²SCAN, with Bader's analysis of the density", "program": "our DFT code", "known_error": "In our tests on over 100 crystals, our DFT code's and VASP's mean charges of an element differed by 0.01 e in the median, and by about 0.3 e at most, in perchlorates, where our DFT code's match a calculation with all the electrons."}, "notes": ["Sites are numbered by element in the order of the structure's list, and are given only where an element's atoms differ by 0.05 e or more.", "A Bader charge is not an oxidation state: in a salt it's usually smaller, and in an alloy it also counts how the atoms share the space.", "Our own script averages the atoms' charges, and gives any maximum of the density on a bond between two like atoms of a non-metal or metalloid to those atoms.", "Electrons between the atoms, as in an electride, count as an atom's unless the density has a maximum there.", "The remaining notes are on the crystal's structure and ground state.", "r²SCAN can give a metal moments that are too large, or that the real one lacks, and can choose the wrong order."], "structure": {"cell": {"a": 7.306, "c": 3.959}, "sites": [["Sc", "3f", 0.4098, 0, 0], ["Sc", "3g", 0.7452, 0, 0.5], ["Si", "1a", 0, 0, 0], ["Si", "2d", "1/3", "2/3", 0.5]], "relaxed_in": "r²SCAN", "starting_structure": "a calculated one from the Open Quantum Materials Database"}, "values": {"mean_charges_e": {"Sc": 1.31, "Si": -2.61}, "charges_of_unlike_sites_e": {"Sc1": 1.34, "Sc2": 1.27, "Si1": -2.83, "Si2": -2.5}, "mean_basin_volumes_Å3": {"Sc": 13.5, "Si": 34.1}}, "ground_state": {"method": "r²SCAN", "program": "our DFT code", "energy_above_hull_meV_per_atom": 34, "magnetic_order": "ferromagnetic"}, "run_times": {"this_property": ["Our DFT code, r²SCAN single point with Bader charges (9 atoms, 624 k-points, spin-polarised): 1.7 min on 4 vCPUs (AMD EPYC)."]}}